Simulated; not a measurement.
{"formula": "VPd2Pt8", "space_group": "C2/m", "property": "magnetic ground state among collinear orders", "method": {"name": "r²SCAN", "program": "dft", "known_error": "On metals of V to Ni other than oxides and halides in our tests, it told rightly whether a magnet has a net moment or is an antiferromagnet in 82 of 96, made strong magnets' net moments 14% too large on average, and gave moments to 13 of 22 that have no magnetic order. Its competing phases and elements may have used any of our builds. Put on one zero, their energies agreed within 0.13 meV per atom in nine of ten, but about one magnetic run in fifty ended in another state."}, "notes": ["The moments are spins alone, and a site's is that within a sphere whose radius is about 0.4 of its atom's shortest bond.", "A label such as Pt1 counts that element's sites, in the structure's order.", "The values with spin–orbit coupling rest on a further run, with no atom moved and the spins started along c. All the others leave it out.", "The polarisation is averaged over about 0.1 eV, and is negative since it favours the spin of the negative moments.", "Moments that are too large can reverse the polarisation's sign, as they do in iron.", "In our tests r²SCAN made most magnetic metals' net moments too large, a few by over half. A weak moment can be several times too large, and even a large one may not be real."], "caution": "Some of these results are doubtful; see the notes after them.", "values": {"magnetic_order": "ferrimagnetic", "kind_of_order_is_decided_in_this_method": false, "net_moment_μB_per_formula_unit": 0.03, "magnetisation_T": 0.002, "site_moments_μB": {"V": -0.6, "Pd": 0.06, "Pt1": 0.07, "Pt2": 0.07, "Pt3": 0.08, "Pt4": 0.09}, "spin_polarisation_at_fermi_level_percent": -12, "with_spin_orbit": {"sizes_of_spin_moments_μB": {"V": 0.47}, "net_spin_moment_μB_per_formula_unit": 0.13}, "without_it_on_the_same_k_points": {"sizes_of_spin_moments_μB": {"V": 0.59}, "net_spin_moment_μB_per_formula_unit": 0.06}, "list_of_orders": [{"order": "parallel spins on V", "energy_meV_per_magnetic_atom": 0}, {"order": "spins opposed in all of the V–V pairs at 3.89 Å (0.2 μB on V)", "energy_meV_per_magnetic_atom": 0.7}, {"order": "no moments", "energy_meV_per_magnetic_atom": 1.8}]}, "structure": {"cell": {"a": 14.123, "b": 3.893, "c": 6.215, "beta": 105.34}, "sites": [["V", "2a", 0, 0, 0], ["Pd", "4i", 0.276, 0, 0.3681], ["Pt", "4i", 0.0887, 0, 0.4371], ["Pt", "4i", 0.1791, 0, 0.9111], ["Pt", "4i", 0.3685, 0, 0.8286], ["Pt", "4i", 0.4554, 0, 0.269]], "relaxed_in": "r²SCAN", "starting_structure": "a calculated one from the Alexandria database"}, "ground_state": {"method": "r²SCAN", "program": "dft", "energy_above_hull_meV_per_atom": 4}, "notes_on_the_results": {"notes": ["By their coarse meshes of k-points, the list's energies can be several meV off.", "The magnetic order is undecided, since the lowest states are too close to rank with confidence. The values are for one of them. The sites' moments are largely cancelled by an opposed spin that is spread over the other atoms and between them. DFT often gives a metal weak moments that the real one lacks, so this one's may not be real.", "This is the lowest state found from eight collinear starts. The list's distances and energies, per V, are from rougher runs with fewer k-points, on the structure relaxed from parallel spins. With the two compared states relaxed and with the full k-points, the best other state whose large spins aren't parallel, which has no moments, lies 0.8 meV per V higher."]}}